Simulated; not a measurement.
{"formula": "VNi2Pt2", "space_group": "C2/m", "property": "optical response and colour of a metal", "method": {"name": "r²SCAN", "program": "dft", "known_error": "In our tests on 21 metals, its reflectance near 633 nm missed the measured one by 4 percentage points in the median, but by 19 to 28 in copper, TiN and AuAl₂, and in an earlier test by 38 in VN."}, "notes": ["The spectrum is that of independent particles, without local fields or spin–orbit coupling. The free electrons' damping isn't calculated, but taken as 0.1 eV. The transitions between bands are smeared by 0.1 eV, and their lifetimes, which would smooth peaks and dips, are left out.", "A reflectance is a flat surface's at normal incidence, and the colour is that of its mirror reflection in daylight. They and ε are means over polarisations. The film is free-standing and has that mean ε, and the sunlight is AM1.5G. The sphere is far smaller than the wavelength, and a value for a range is a mean over photon energy.", "These are the figures of the magnetic order that is given, and can change much with that order. The plasma energy and colour can be far off if the moments are false.", "The lowest plasmon is taken as the first energy at which ε₁ rises through zero with an ε₂ under 2, or under 5 if that zero is sharp. The strongest peak of energy loss can lie far higher. Over 8 eV ε₁ often grazes zero, so the plasmon can be many eV wide, and another zero could have counted. Its energy hasn't been tested against measurement."], "caution": "The crystal's structure or ground state is in some doubt; see the notes after the results.", "structure": {"cell": {"a": 8.368, "b": 3.678, "c": 5.855, "beta": 134.2}, "sites": [["V", "2a", 0, 0, 0], ["Ni", "4i", 0.2021, 0, 0.8136], ["Pt", "4i", 0.4076, 0, 0.6149]], "relaxed_in": "r²SCAN", "starting_structure": "a calculated one from the Alexandria database"}, "values": {"unscreened_plasma_energy_of_free_electrons_eV": 3.71, "least_unscreened_plasma_energy_over_polarisations_eV": 3.3, "polarisation_of_plasmon_and_onset": "in the direction in which the crystal conducts best", "lowest_plasmon_eV": 23.68, "interband_onset_eV": null, "reflectance_percent": {"450 nm": 70, "550 nm": 67, "633 nm": 68, "650 nm": 69}, "permittivity_at_633_nm": {"ε1": -9.3, "ε2": 40}, "interband_ε2": {"0.5 eV": 88, "0.75 eV": 57, "1 eV": 52, "1.25 eV": 60, "1.5 eV": 58, "2 eV": 39, "3 eV": 19, "5 eV": 6.3}, "plasmonic_quality_−ε1/ε2_at_633_nm": 0.23, "colour_CIELAB": {"L*": 86, "a*": 1, "b*": -2, "C*": 2}, "sunlight_absorbed_by_an_opaque_piece_percent": 32, "daylight_through_a_10_nm_film_percent": 10, "width_of_hyperbolic_range_eV": 0.0, "absorption_of_a_small_sphere_in_water_um2_per_um3": {"400 to 700 nm": 8.1, "700 to 1350 nm": 2.4}, "mean_interband_ε2_from_800_to_2500_nm": 60}, "ground_state": {"method": "r²SCAN", "program": "dft", "energy_above_hull_meV_per_atom": 68, "magnetic_order": "ferrimagnetic"}, "notes_on_the_results": {"notes": ["The free electrons' plasma energy is 3.71 eV (4.0 at 10° from a, 3.8 along b and 3.3 at 55° from c). The plasmon is given for light polarised in the direction in which the crystal conducts best. That polarisation's ε₁ first rises through zero at 0.82 eV, but with an ε₂ of 58 that is too damped to count as a plasmon. The lowest zero that is sharp, or has little loss, is the plasmon at 23.68 eV.", "For light polarised in the direction in which the crystal conducts best, the ε₂ of the transitions between bands is already over 1 at 0.3 eV, the lowest energy that is looked at, so no onset is given. A clear window, in which it stays under 1 just above the plasmon, is looked for only where the plasmon lies under 5 eV.", "At 633 nm, depending on the polarisation, the reflectance runs from 66 to 73%, a contrast of 7 points.", "The absorption of a small sphere of it in water has no strong, clear peak between 0.5 and 5 eV, but rises to 83 μm² per μm³ by 5 eV. The sphere's plasmon needs ε₁ near −3.5 and a small ε₂.", "From 1.46 eV to 1.89 eV, ε₁ is negative for one polarisation and positive for another, and that is the widest of several such stretches. But to count as hyperbolic it has to be larger in size than ε₂ in both, and no such range is 0.05 eV wide. Within that stretch it comes nearest at 1.61 eV, where ε is −15 + 64i at 8° from a and 10 + 47i nearly perpendicular to the ab plane.", "The remaining notes are on the crystal's structure and ground state.", "DFT often gives a metal weak moments that the real one lacks, so this one's may not be real."]}, "run_times": {"this_property": ["r²SCAN single point with independent-particle optics (5 atoms, 1,296 k-points, 324-point k-mesh for the optics, 91 bands, k·p interpolation between the k-points, spin-polarised): 57 s on 16 vCPUs (AMD EPYC)."]}}